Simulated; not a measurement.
{"formula": "SrOs2O8", "space_group": "C2/m", "property": "one free layer's structure and bands, and the energy to peel it off the crystal", "method": {"name": "r²SCAN+rVV10, with HSE06 for the gap that is marked so", "program": "dft", "known_error": "Layers with moments or a Hubbard U are all but untested against measurement, and in our tests of r²SCAN+rVV10 on others its exfoliation energies lay within the wide scatter of measurements for three crystals and 35% under the one measurement for a fourth, the gaps of 11 monolayers were on average a fifth narrower than tunnelling spectra give on a substrate (which itself narrows them), and the ionisation energies of three dichalcogenides were within 0.15 eV of the usual values on a substrate, so that with the narrow gaps their affinities came out 0.4 to 0.6 eV too large, while wide-gap BN's ionisation energy was 1.5 eV too small. Those tests were all without HSE06."}, "notes": ["Energies are for each Å² that the layer has in the crystal.", "Here k is in the reciprocal vectors of the layer's cell.", "The layer's other figures leave out spin–orbit coupling.", "The free layer keeps the order of spins that it has within the crystal, and no other was tried.", "Without a Hubbard U, r²SCAN can turn an insulating oxide or halide with moments into a metal, so the real layer may have a much wider gap.", "The shortest contact between the crystal's layers is O–O.", "The layer was relaxed with about 14 Å of vacuum between its images, keeping its symmetry, and wasn't tested for distortions or unstable vibrations. Its cell is converged to about 0.3% by its stress, with any steps made between relaxations in fixed cells.", "The space group and the ground state are the bulk crystal's, as are the sizes of the errors in the later notes, though their warnings about the method hold for the layer too.", "The remaining notes are on the crystal's structure and ground state.", "Without a U, r²SCAN+rVV10 can turn an insulating oxide or halide with moments into a metal.", "The magnetic orders were compared without spin–orbit coupling, which is strong on Os, and can change which is lowest.", "r²SCAN+rVV10 can give a metal moments that are too large, or that the real one lacks, and can choose the wrong order."], "caution": "Some of these results are doubtful; see the notes after them.", "values": {"exfoliation_energy_meV_per_Å2": 24.2, "exfoliation_energy_meV_per_atom": 82, "exfoliation_energy_without_relaxing_the_layer_meV_per_Å2": 32.1, "layer_band_gap_eV": 0.37, "layer_gap_is_direct": null, "layer_least_direct_gap_within_one_spin_eV": 0.43, "layer_least_direct_gap_at": "Γ", "layer_band_gap_hse06_eV": 1.65, "layer_band_gap_with_spin_orbit_eV": 0.37, "layer_ionisation_energy_eV": 5.72, "layer_electron_affinity_eV": 5.34, "layer_magnetic_order": "ferromagnetic", "layer_net_moment_μB_per_formula_unit": 2.0, "layer_thickness_between_outermost_nuclei_Å": 6.87, "layer_strain_when_freed_percent": {"least": -6.5, "greatest": 2.7}, "layer_spacing_in_the_crystal_Å": 4.76, "shortest_contact_between_layers_Å": 2.97}, "structure": {"free_layer": {"layer_group_in_its_standard_setting": "c2/m11", "cell": {"a": 6.529, "b": 6.358, "gamma": 120.89}, "columns": ["element", "x", "y", "height_Å", "moment_within_its_sphere_μB"], "atoms": [["Sr", 0.0, 0.0, 0.0, 0.01], ["Os", 0.3304, 0.6607, -1.853, 0.29], ["Os", 0.6696, 0.3393, 1.853, 0.29], ["O", 0.3887, 0.7774, -3.436, 0.1], ["O", 0.1718, 0.3436, -1.626, 0.07], ["O", 0.1532, 0.7623, -1.118, 0.1], ["O", 0.609, 0.7623, -1.118, 0.1], ["O", 0.391, 0.2377, 1.118, 0.1], ["O", 0.8468, 0.2377, 1.118, 0.1], ["O", 0.8282, 0.6564, 1.626, 0.07], ["O", 0.6113, 0.2226, 3.436, 0.1]], "relaxed_in": "r²SCAN+rVV10"}, "bulk_crystal": {"cell": {"a": 11.674, "b": 6.356, "c": 4.766, "beta": 93.56}, "sites": [["Sr", "2a", 0, 0, 0], ["Os", "4i", 0.3357, 0, 0.3756], ["O", "4i", 0.1918, 0, 0.2562], ["O", "4i", 0.3414, 0, 0.7388], ["O", "8j", 0.0941, 0.2728, 0.7246]], "relaxed_in": "r²SCAN+rVV10", "starting_structure": "a calculated one, made by putting other elements into a structure from the Materials Project or the Crystallography Open Database and relaxing it with the learned potential PET-OMat"}}, "ground_state": {"method": "r²SCAN+rVV10", "program": "dft", "energy_above_hull_meV_per_atom": 89, "magnetic_order": "ferromagnetic"}, "notes_on_the_results": {"notes": ["The layer changes its shape when it's freed, with atoms moving by up to 0.7 Å.", "The layer's gap comes out indirect, with its valence top at a point near k = (0.46, −0.23) and its conduction bottom at Γ, but by under 0.1 eV, too little for the method to settle.", "In HSE06, by the DFT code, at the same positions and without spin–orbit coupling, the layer's gap is 1.65 eV. The crystal's gap in HSE06 is 1.17 eV.", "In the DFT code's r²SCAN+rVV10, the layer's gap is 0.37 eV with spin–orbit coupling and 0.37 eV without. The run with the coupling was started with the spins along the layer's normal.", "The layer's energy falls unusually far as it relaxes. That may mean that its electrons have settled in another state than the crystal's, and then its values are false.", "The remaining notes are on the crystal's structure and ground state.", "The crystal's relaxation began in space group P-3m1 with 11 atoms in the primitive cell, and didn't keep that symmetry."]}, "run_times": {"this_property": ["r²SCAN+rVV10 single point, 5 runs (11 atoms, spin-polarised): from 4 s (25 k-points, cell with vacuum) to 54 s (1,134 k-points) on 16 vCPUs, summing to 2.6 min.", "r²SCAN+rVV10 relaxation in a fixed cell, 9 runs (11 atoms, 81 k-points, spin-polarised, cell with vacuum): from 16 s (7 steps) to 87 s (13 steps) on 16 vCPUs, summing to 5.0 min.", "r²SCAN+rVV10 single point with band energies, 5 runs (11 atoms, spin-polarised, cell with vacuum): from 11 s (25 k-points, bands at 24 k-points) to 35 s (25 k-points, bands at 65 k-points) on 16 vCPUs (Intel Xeon), summing to 1.7 min.", "HSE06 single point with band energies (11 atoms, 12 k-points, bands at 1 k-point, spin-polarised, cell with vacuum): 28 s on 32 vCPUs (Intel Xeon).", "HSE06 single point with band energies, 2 runs (11 atoms, 90 k-points, bands at 8 k-points, spin-polarised): 30 to 39 s each on 16 vCPUs (AMD EPYC).", "PBEsol+U single point, 4 runs (11 atoms, 18 k-points, spin-polarised): 7 to 13 s each on 4 vCPUs (Intel Xeon), summing to 36 s.", "PBEsol+U search for the lowest filling of the orbitals (11 atoms, 18 k-points, spin-polarised, light settings): 2.7 min on 4 vCPUs (Intel Xeon).", "r²SCAN+rVV10+SOC single point with band energies (11 atoms, 16 k-points, bands at 16 k-points, cell with vacuum): 30 s on 16 vCPUs (Intel Xeon).", "Together these used 3.4 vCPU-hours."]}}